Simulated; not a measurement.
{"formula": "CaSe", "space_group": "Fm-3m", "property": "relaxed structure and ground state", "method": {"name": "PBE0", "program": "dft", "in_general": "The crystal is relaxed with density functional theory in a plane-wave PAW code, using PBE0, a hybrid functional with a quarter of exact exchange, with spin. DFT starts from a learned potential's guess (PET-MAD or PET-OMat) where that lies near the starting structure, and from the starting structure too where the guess goes far. A few collinear magnetic orders are tried wherever a moment survives, and the relaxation keeps the starting symmetry unless such an order lowers it. All this is at 0 K, for perfectly ordered crystals, without zero-point energy, spin–orbit coupling, a Hubbard U or long-range dispersion forces. Here r²SCAN relaxes each crystal first and searches its magnetic orders. PBE0 then relaxes it again on a coarser k-mesh, and its energy is corrected to the usual mesh by the change that r²SCAN shows between the two. In HSE06, where we tested it, that leaves an error of about 2 meV per atom in an insulator, and up to 20 in a metal. Where both functionals give a crystal no moments and a gap of over 0.15 eV, and r²SCAN shows that the coarser mesh displaces its structure, that is corrected in the same way."}, "values": {"volume_Å3_per_atom": 26.26, "density_g_per_cm3": 3.76, "formation_energy_eV_per_atom": -2.235, "band_gap_eV": 3.69, "least_direct_gap_eV": 4.74, "magnetic_order": "none"}, "structure": {"cell": {"a": 5.945}, "sites": [["Ca", "4a", 0, 0, 0], ["Se", "4b", 0.5, 0.5, 0.5]], "relaxed_in": "PBE0", "starting_structure": "a measured one from the Crystallography Open Database", "before_relaxation": {"space_group": "Fm-3m", "cell": {"a": 5.91}, "sites": [["Ca", "4a", 0, 0, 0], ["Se", "4b", 0.5, 0.5, 0.5]]}}, "measured": ["Measured at an unlisted temperature: a = 5.910 Å (Wyckoff, Crystal Structures, volume 1, 1963; COD 9008607). That cell is probably in the old kX units, and so may be 0.2% too short. The relaxed volume is 1.8% larger."], "notes_on_the_results": {"notes": ["Relaxed CaSe: space group Fm-3m, 2 atoms in the primitive cell, 26.26 Å³ per atom, 3.76 g/cm³", "Neighbours: Ca has 6 Se at 2.97 Å [CaSe₆ octahedron]. Se has 6 Ca at 2.97 Å.", "Formation energy: −2.235 eV per atom, from fcc Ca (space group Fm-3m) and trigonal Se (space group P3_121).", "Magnetism: no moments.", "r²SCAN had relaxed the crystal to 26.13 Å³ per atom.", "Band gap (PBE0): 3.69 eV, indirect, from Γ to X. The least direct gap is 4.74 eV, at X. On this structure r²SCAN's gap is 2.53 eV, and its least direct gap is 3.46 eV."]}, "run_times": {"this_calculation": ["The learned potential PET-MAD, first guess at the structure, which DFT may not use (2 atoms): 12 s on 4 vCPUs (Intel Xeon).", "r²SCAN single point, 4 runs (2 atoms): from 1 s (9×9×9 k-mesh) to 4 s (6×6×6 k-mesh, spin-polarised) on 4 vCPUs, summing to 8 s.", "r²SCAN relaxation (2 atoms, 6×6×6 k-mesh, 4 steps): 8 s on 4 vCPUs (Intel Xeon).", "PBE0 relaxation (2 atoms, 5×5×5 k-mesh, 3 steps): 20 s on 16 vCPUs (Intel Xeon).", "r²SCAN single point with band energies, 2 runs (2 atoms, 6×6×6 k-mesh): 1 s (bands at 46 k-points) and 2 s (bands at 6 k-points) on 4 vCPUs (Intel Xeon).", "PBE0 single point (2 atoms, 6×6×6 k-mesh): 4 s on 16 vCPUs (Intel Xeon).", "Together these used 8.5 vCPU-minutes."]}}